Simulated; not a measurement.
{"formula": "C13H16N2O3", "space_group": "P-1", "property": "refractive index and optical absorption", "method": {"name": "r²SCAN+rVV10 by independent particles, moved to HSE06's gap, without excitons, local fields, phonons or spin–orbit coupling", "program": "dft", "known_error": "In our tests on three crystals of molecules or rare-gas atoms the refractive index was 6 to 9% too high, partly because their relaxed cells are denser than the measured ones."}, "notes": ["Local fields, which are strong in a molecule or a molecular ion, would lower the index most along its bonds, and can halve the birefringence, though they hardly changed a carbonate's.", "The onsets rest on HSE06's gap, which is too narrow in such crystals, and leave out excitons, which lower a real edge and so take back much of that error, or reverse it. In our two tests, that gap lay 0.3 and 0.4 eV above the measured edge of absorption.", "Coordinates of k are in the reciprocal axes of the conventional cell.", "The remaining notes are on the crystal's structure and ground state.", "In a crystal of molecules, the gap in r²SCAN+rVV10 was typically 35 to 45% narrower than by G₀W₀ in our tests."], "structure": {"cell": {"a": 7.74, "b": 7.782, "c": 11.167, "alpha": 95.42, "beta": 107.03, "gamma": 113.66}, "sites": [["C", "2i", 0.0302, 0.1979, 0.4137], ["C", "2i", 0.0297, 0.0435, 0.3416], ["C", "2i", 0.1273, 0.6892, 0.2898], ["C", "2i", 0.1578, 0.0968, 0.7678], ["C", "2i", 0.1352, 0.5482, 0.2091], ["C", "2i", 0.178, 0.0186, 0.8893], ["C", "2i", 0.2094, 0.3408, 0.5156], ["C", "2i", 0.2186, 0.8812, 0.2841], ["C", "2i", 0.2346, 0.5972, 0.1219], ["C", "2i", 0.3211, 0.9333, 0.1998], ["C", "2i", 0.3283, 0.7916, 0.119], ["C", "2i", 0.3802, 0.1609, 0.4615], ["C", "2i", 0.3839, 0.311, 0.5378], ["H", "2i", 0.0415, 0.9805, 0.9128], ["H", "2i", 0.0466, 0.6487, 0.3552], ["H", "2i", 0.0624, 0.3984, 0.2133], ["H", "2i", 0.123, 0.6598, 0.5745], ["H", "2i", 0.1593, 0.2374, 0.7862], ["H", "2i", 0.1271, 0.3252, 0.0176], ["H", "2i", 0.2, 0.8895, 0.8743], ["H", "2i", 0.2872, 0.1171, 0.7399], ["H", "2i", 0.3068, 0.1251, 0.9722], ["H", "2i", 0.2789, 0.4974, 0.9641], ["H", "2i", 0.3416, 0.5679, 0.7503], ["H", "2i", 0.3954, 0.0837, 0.1967], ["H", "2i", 0.4052, 0.8303, 0.0516], ["H", "2i", 0.5136, 0.1407, 0.4714], ["H", "2i", 0.5244, 0.412, 0.614], ["H", "2i", 0.4816, 0.4198, 0.1302], ["O", "2i", 0.1448, 0.7889, 0.6147], ["O", "2i", 0.2068, 0.4836, 0.5801], ["O", "2i", 0.4027, 0.6093, 0.8449], ["N", "2i", 0.2076, 0.0291, 0.3655], ["N", "2i", 0.248, 0.4569, 0.043]], "relaxed_in": "r²SCAN+rVV10", "starting_structure": "a measured one from the Crystallography Open Database"}, "values": {"refractive_index_at_long_wavelengths": 1.79, "electronic_permittivity": 3.19, "refractive_index_at_589_nm": 1.84, "refractive_index_at_589_nm_by_polarisation": {"at 35° from c": 1.66, "at 33° from a": 1.76, "at 37° from b": 2.08}, "birefringence_at_long_wavelengths": 0.356, "birefringence_at_589_nm": 0.418, "abbe_number": 19, "onset_of_direct_absorption_at_1_per_μm_eV": 4.1, "onset_above_band_gap_eV": 0.05, "onset_of_direct_absorption_at_10_per_μm_eV": 4.24, "direct_absorption_at_589_nm_per_μm": 0, "efficiency_of_an_ideal_solar_cell_0.5_μm_thick_by_direct_absorption_percent": 0.0}, "ground_state": {"method": "r²SCAN+rVV10", "program": "dft", "energy_above_hull_meV_per_atom": 154, "magnetic_order": "none"}, "notes_on_the_results": {"notes": ["Every transition is moved up by 0.80 eV, which makes the least direct gap 4.10 eV, as in HSE06. The band gap in HSE06 is 4.06 eV, and without phonons nothing is absorbed between the two.", "The transition across r²SCAN+rVV10's least direct gap, at the zone-boundary point k = (−0.5, 0.5, 0.5), is forbidden or nearly so: its Kane energy 2|p|²/m is under 0.01 eV. The first transition at that point whose mean Kane energy is 1 eV or more lies 0.16 eV higher.", "Some polarisation reaches 1 per μm at 4.10 eV, and at 4.34 eV all of them do, a spread of 0.24 eV. The first polarisation lies at 33° from b and the last at 35° from c, 82° apart.", "Up to 11 eV, the mean ε₂, smoothed by 0.1 eV, has peaks of 4.2 at 4.4 eV, 5.0 at 5.5 eV and 2.7 at 6.5 eV.", "The remaining notes are on the crystal's structure and ground state.", "Its volume ends 8% smaller than in the measured structure from which it began. The calculation leaves out thermal and zero-point expansion."]}, "run_times": {"this_property": ["HSE06 single point with band energies (68 atoms, 12 k-points, bands at 6 k-points): 28 s on 16 vCPUs (AMD EPYC).", "r²SCAN+rVV10 single point with independent-particle optics (68 atoms, 40 k-points, 245 bands, k·p interpolation between the k-points): 34 s on 16 vCPUs (AMD EPYC).", "r²SCAN+rVV10 single point with independent-particle optics (68 atoms, 40 k-points, 1 k-point for the optics, 91 empty bands): 70 s on 16 vCPUs (Intel Xeon).", "Together these used 35 vCPU-minutes."]}}